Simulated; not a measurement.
{"formula": "Cu2ZnSnSe4", "space_group": "I-4", "property": "phonon spectrum", "method": {"name": "harmonic phonons by finite displacements in r²SCAN", "program": "The DFT code for the forces and phonopy 4.13 for the interpolation, with our own scripts for the force constants and sums", "known_error": "In our tests on crystals that r²SCAN makes metals without moments, the entropy at 298 K was typically 2% from the measured one and at worst 13% too low (13 crystals), the highest optical frequency at Γ, without any longitudinal shift, typically 4% and at worst 14% (14), and the zone's boundary wasn't tested."}, "notes": ["The force constants are from frozen waves at 4 distinct wavevectors, on a superlattice that is at least 11 Å across.", "The electrons are smeared by 0.15 eV, which weakens any anomaly that comes from the Fermi surface.", "The sums over the modes are given whether or not the crystal survives to each temperature, and leave out anharmonicity, thermal expansion and the electrons' part.", "The k-points can move a metal's low modes far: in our tests a denser mesh raised one by half in one metal, and made a large imaginary one real in another.", "An instability that the Fermi surface causes between the calculated wavevectors could be missed, as could a weak one to a uniform strain.", "The Debye temperature is that of a Debye spectrum with the same mean frequency, and can lie far from the usual one, which rests on the sound waves.", "The dispersion's lines are in the reciprocal axes of the conventional cell, and run from Γ up to the wave that doubles the primitive cell. A point with * is interpolated, which is least sure for the lowest branches, and can make a real mode imaginary.", "Wavevectors q are in the reciprocal axes of the conventional cell.", "The values leave out spin–orbit coupling.", "The remaining notes are on the crystal's structure and ground state.", "r²SCAN puts Cu's and Ag's filled d levels too high, so such a compound's gap is typically 0.6 to 1.1 eV too narrow, and can close."], "caution": "Some of these results are doubtful; see the notes after them.", "values": {"has_imaginary_modes": false, "highest_frequency_cm-1": 234, "optical_frequencies_at_gamma_cm-1": [61, 61, 74, 81, 81, 84, 144, 144, 157, 172, 173, 179, 183, 183, 189, 204, 204, 209, 218, 218, 225], "frequencies_at_zone_boundary_cm-1": {"q = (1/2, 1/2, 0)": [48, 48, 50, 50, 54, 57, 75, 80, 123, 130, 138, 145, 175, 176, 183, 183, 191, 193, 204, 205, 205, 220, 221, 228], "q = (1/2, 0, 1/2)": [52, 54, 62, 65, 65, 70, 83, 84, 108, 116, 139, 144, 174, 176, 179, 184, 186, 187, 197, 211, 214, 218, 228, 232], "q = (0, 0, 1)": [52, 52, 57, 57, 62, 62, 66, 70, 99, 113, 149, 149, 181, 183, 183, 184, 186, 191, 204, 204, 209, 222, 222, 234]}, "dispersion_cm-1": {"(ζ, 0, 0)": {"ζ = 0": [0, 0, 0, 61, 61, 74, 81, 81, 84, 144, 144, 157, 172, 173, 179, 183, 183, 189, 204, 204, 209, 218, 218, 225], "ζ = 1/4*": [33, 38, 55, 63, 64, 68, 78, 82, 85, 139, 141, 153, 171, 176, 180, 181, 186, 186, 199, 208, 212, 218, 224, 226], "ζ = 1/2*": [54, 56, 59, 59, 71, 77, 79, 81, 103, 124, 132, 148, 174, 174, 179, 185, 186, 187, 197, 212, 214, 218, 228, 231], "ζ = 3/4*": [54, 57, 58, 62, 66, 67, 70, 74, 105, 118, 137, 149, 177, 180, 182, 184, 186, 189, 201, 209, 211, 221, 228, 232], "ζ = 1": [52, 52, 57, 57, 62, 62, 66, 70, 99, 113, 149, 149, 181, 183, 183, 184, 186, 191, 204, 204, 209, 222, 222, 234]}, "(ζ, ζ, 0)": {"ζ = 0": [0, 0, 0, 61, 61, 74, 81, 81, 84, 144, 144, 157, 172, 173, 179, 183, 183, 189, 204, 204, 209, 218, 218, 225], "ζ = 1/8*": [22, 25, 43, 62, 64, 69, 78, 82, 84, 141, 143, 155, 171, 175, 179, 182, 185, 188, 203, 205, 212, 219, 220, 225], "ζ = 1/4*": [38, 48, 60, 61, 63, 76, 77, 78, 82, 136, 143, 150, 171, 175, 180, 182, 186, 189, 202, 205, 213, 220, 222, 227], "ζ = 3/8*": [47, 52, 52, 58, 60, 62, 69, 81, 106, 135, 141, 145, 174, 175, 182, 184, 188, 192, 203, 205, 210, 221, 221, 228], "ζ = 1/2": [48, 48, 50, 50, 54, 57, 75, 80, 123, 130, 138, 145, 175, 176, 183, 183, 191, 193, 204, 205, 205, 220, 221, 228]}, "(0, 0, ζ)": {"ζ = 0": [0, 0, 0, 61, 61, 74, 81, 81, 84, 144, 144, 157, 172, 173, 179, 183, 183, 189, 204, 204, 209, 218, 218, 225], "ζ = 1/4*": [16, 16, 29, 61, 61, 73, 79, 79, 82, 145, 145, 153, 173, 175, 182, 183, 183, 190, 204, 204, 209, 218, 218, 227], "ζ = 1/2*": [31, 31, 57, 60, 60, 70, 74, 74, 77, 142, 147, 147, 175, 178, 183, 183, 187, 190, 204, 204, 208, 220, 220, 230], "ζ = 3/4*": [44, 44, 58, 58, 67, 67, 67, 72, 83, 127, 149, 149, 178, 183, 183, 183, 188, 190, 204, 204, 208, 221, 221, 233], "ζ = 1": [52, 52, 57, 57, 62, 62, 66, 70, 99, 113, 149, 149, 181, 183, 183, 184, 186, 191, 204, 204, 209, 222, 222, 234]}}, "density_of_states": {"bin_width_cm-1": 20, "percent_of_modes": [0, 1, 12, 18, 4, 2, 7, 6, 10, 17, 13, 10]}, "mean_frequency_cm-1": 142, "mean_frequency_by_element_cm-1": {"Cu": 117, "Zn": 141, "Sn": 137, "Se": 155}, "debye_temperature_of_the_mean_frequency_K": 272, "widest_gap_cm-1": 14, "branch_groups": [{"branches": 12, "range_cm-1": [0, 157], "kinetic_energy_percent": {"Cu": 37, "Se": 34, "Sn": 15, "Zn": 14}}, {"branches": 12, "range_cm-1": [171, 234], "kinetic_energy_percent": {"Se": 66, "Cu": 13, "Zn": 11, "Sn": 10}}], "zero_point_energy_meV_per_atom": 26.3, "vibrational_free_energy_meV_per_atom": {"50 K": 25, "100 K": 20, "200 K": -3, "298 K": -38, "600 K": -187, "1000 K": -445}, "vibrational_entropy_J_per_K_mol_atoms": {"50 K": 5.6, "100 K": 14.9, "200 K": 29.0, "298 K": 38.3, "600 K": 55.3, "1000 K": 68.0}, "isochoric_heat_capacity_J_per_K_mol_atoms": {"50 K": 9.3, "100 K": 17.5, "200 K": 22.6, "298 K": 23.8, "600 K": 24.7, "1000 K": 24.8}, "isochoric_specific_heat_at_298_K_J_per_g_K": 0.304, "mean_on_site_force_constant_N_per_m": {"Cu": 61, "Zn": 92, "Sn": 171, "Se": 130}, "rms_displacement_along_one_axis_at_298_K_Å": {"Cu": 0.132, "Zn": 0.117, "Sn": 0.098, "Se": 0.101}, "rms_displacement_along_one_axis_at_0_K_Å": {"Cu": 0.054, "Zn": 0.049, "Sn": 0.039, "Se": 0.043}, "rms_displacement_by_axis_at_298_K_Å": {"Cu": {"c": 0.13, "perpendicular to c": 0.132}, "Zn": {"c": 0.116, "perpendicular to c": 0.117}, "Sn": {"c": 0.097, "perpendicular to c": 0.099}, "Se": {"c": 0.101, "perpendicular to c": 0.101}}}, "measured": ["Measured: highest zone-centre phonon 236 cm⁻¹ (powder, Raman)."], "structure": {"cell": {"a": 5.7, "c": 11.378}, "sites": [["Cu", "2a", 0, 0, 0], ["Cu", "2c", 0, 0.5, 0.25], ["Zn", "2b", 0, 0, 0.5], ["Sn", "2d", 0, 0.5, 0.75], ["Se", "8g", 0.2333, 0.259, 0.1201]], "relaxed_in": "r²SCAN", "starting_structure": "a calculated one from the Materials Project"}, "ground_state": {"method": "r²SCAN", "program": "dft", "energy_above_hull_meV_per_atom": 6, "magnetic_order": "none"}, "notes_on_the_results": {"notes": ["The zone's boundary is listed only where a wave doubles the cell. The softest mode there has 46% of its kinetic energy on Se and 37% on Cu. Cu moves furthest.", "It's calculated as a metal, without LO–TO splitting, so if the real crystal has a gap, the top of each band of modes may be too low."]}, "run_times": {"this_property": ["r²SCAN single point (8 atoms, 576 k-points): 44 s on 4 vCPUs (AMD EPYC).", "r²SCAN single point, 58 runs: from 26 s (8 atoms, 576 k-points) to 2.5 min (16 atoms, 288 k-points) on 16 vCPUs, summing to 76 min.", "phonopy, phonon spectrum and thermal properties from given force constants (8 atoms): 1 s on 4 vCPUs (Intel Xeon).", "phonopy, phonon density of states from given force constants (8 atoms): 1 s on 4 vCPUs (Intel Xeon).", "phonopy, phonon dispersion from given force constants (8 atoms): 1 s on 4 vCPUs (Intel Xeon).", "Together these used 20 vCPU-hours."]}}